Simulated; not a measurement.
{"molecule": "SiCl3(NH2)", "what": "The cross section and rate for the ionisation of aminotrichlorosilane by electrons, with its polarisability, in the gas", "formula": "H2Cl3NSi", "ligands": {"NH2": "amido"}, "about": "Each species is calculated as one molecule in vacuum, in its lowest form found. Molecules are chosen to fill series, and some have never been made.", "series": ["The ions of MCl3(NH2), in the gas", "The ions of Si(NH2)X3, in the gas", "The ions of SiCl3X, in the gas", "The ions of SiClₙ(NH2), in the gas", "The ions of SiCl₄₋ₙ(NH2)ₙ, in the gas"], "method": {"structure": "The lowest form found of the neutral, a singlet, from starts that the learned potential OrbMol-v2 proposed. It was relaxed in ωB97X-D3(BJ), in PySCF.", "cross_section": "The binary-encounter-Bethe (BEB) model of Kim and Rudd (Phys. Rev. A 50, 3954), a formula with no fitted constant, on the binding and kinetic energies of Hartree–Fock orbitals from PySCF 2.15.1. Those are in def2-TZVP. The level with the largest share (96%) of the orbital that ωB97X-D3(BJ)'s ion lacks is moved to ωB97M-V's vertical ionisation energy, as is any that lies above that, and the others keep Hartree–Fock's energies, which are often too deep. The rates depend strongly on those levels, so they're rougher than the peak. It's the total over all the ions that a collision gives, but leaves out excitation followed by autoionisation. Orbitals of like energies are listed together. Atoms beyond Ne have that basis uncontracted, and SBKJC core potentials, after Huo and Kim (Chem. Phys. Lett. 319, 576). Ionisation from those cores is left out.", "on_G₀W₀'s_levels": "The same sum, on ωB97X-D3(BJ)'s orbitals in that basis, with their binding energies from PySCF's G₀W₀ (density-fitted, by analytic continuation), and with no level moved. Each estimates a band of the photoelectron spectrum, without spin–orbit coupling, though beyond about 20 eV a real band often breaks up into satellites. Levels that DFT puts deeper than 40 eV only keep DFT's energies, and are marked so. A level's make-up is Löwdin's, in the free atoms' orbitals.", "dipole_and_polarisability": "ωB97M-V without its VV10 term, in PySCF, with all electrons in x2c-TZVPPall and diffuse functions. The polarisability is the electronic part alone, from the dipole in small static fields."}, "checks_against_measurements": ["On 13 measured peak cross sections of main-group molecules (etchants, CO2 and halides of Si, Ga, Ge and Sn), BEB on Hartree–Fock's levels is off by a mean of 1.54 Å² (20.6%), and it misses the limits that were set beforehand (20% in values, 50% in their differences, and 85% of those with the right sign). Its mean signed error is -9.8%, and its largest is 3.71 Å². Its differences between related molecules are 38% off, and 10 of the 11 that are clearly not zero have the right sign. On those 13, BEB on G₀W₀'s levels is off by 22.7%, and misses the limits too. On 7 more (alcohols, oxides of nitrogen and C2H2), which are too few to judge, the two are off by 12.5% and 20.6%, or 16.1% and 19.5% with a rough value for SiMe4.", "The rates, and the cross sections away from the peak, aren't checked.", "On 240 measured photoelectron bands up to 20 eV, of 50 small closed-shell molecules with no metal (matched in order), G₀W₀ is off by a mean of 0.24 eV (1.6%) and at most 1.0 eV, which passes the limit of 3% that was set beforehand. On 58 measured first bands of closed shells, many with heavy atoms, G₀W₀ is off by a mean of 0.15 eV (1.3%) and at most 0.5 eV, which passes the limit of 3% that was set beforehand. Radicals' aren't checked.", "On 16 measured polarisabilities (of hydrides, halides, three metallocenes and OsO4), ωB97M-V is off by a mean of 0.31 Å³ (3.6%), which passes the limit of 6% that was set beforehand, as do its trends. It had no case like this one, so this counts as unchecked."], "vertical_ionisation_energy_eV": {"ωB97M-V": 10.72, "PBE0-D3(BJ)": 10.41, "r²SCAN-D4": 10.17, "B2GP-PLYP-D3(BJ)": 10.71, "CCSD(T)": 10.8}, "Hartree–Fock_orbitals_[binding_eV,kinetic_eV,electrons]": [[11.9, 37.1, 2, "moved to the ionisation energy"], [12.4, 25.0, 2], [12.9, 24.3, 2], [13.0, 26.9, 2], [13.6, 23.7, 6], [15.6, 22.6, 4], [16.7, 28.1, 2], [19.0, 34.2, 2], [19.8, 24.6, 2], [29.9, 14.9, 4], [30.7, 22.5, 2], [32.3, 38.6, 2], [423.6, 601.8, 2]], "BEB_cross_section_Å²": {"12 eV": 0.132, "15 eV": 1.31, "20 eV": 4.5, "30 eV": 9.12, "50 eV": 13.0, "70 eV": 13.8, "100 eV": 13.3, "200 eV": 10.5, "500 eV": 6.05, "1000 eV": 3.64}, "its_peak": {"eV": 73, "Å²": 13.8}, "BEB_rate_coefficient_for_Maxwellian_electrons_m³_per_s": {"kT = 2 eV": {"value": 1.8e-16, "with_the_methods'_highest_and_lowest_ionisation_energies": [1.8e-16, 2.1e-16]}, "kT = 3 eV": {"value": 1.9e-15, "with_the_methods'_highest_and_lowest_ionisation_energies": [1.9e-15, 2.1e-15]}, "kT = 5 eV": {"value": 1.5e-14, "with_the_methods'_highest_and_lowest_ionisation_energies": [1.5e-14, 1.6e-14]}, "kT = 10 eV": {"value": 8.9e-14, "with_the_methods'_highest_and_lowest_ionisation_energies": [8.9e-14, 9.1e-14]}}, "on_G₀W₀'s_levels": {"G₀W₀_levels_[binding_eV,kinetic_eV,electrons,make-up]": [[10.9, 39.0, 2, "69% N 2p, 29% Cl 3p"], [11.8, 25.3, 2, "100% Cl 3p"], [12.3, 25.5, 4, "91% Cl 3p"], [12.8, 24.5, 4, "90% Cl 3p"], [12.9, 22.9, 2, "98% Cl 3p"], [14.7, 22.6, 4, "74% Cl 3p"], [15.6, 28.8, 2, "40% Cl 3p, 33% N 2p"], [17.9, 34.6, 2, "64% N 2p, 28% H 1s"], [18.4, 23.7, 2, "31% Cl 3p, 30% N 2p"], [25.4, 15.0, 4, "85% Cl 3s"], [26.4, 29.0, 2, "49% Cl 3s, 24% N 2s"], [27.8, 32.8, 2, "37% N 2s, 26% Cl 3s"], [392.4, 601.3, 2, "100% N 1s", "DFT's"]], "BEB_cross_section_Å²": {"12 eV": 0.123, "15 eV": 1.8, "20 eV": 5.47, "30 eV": 10.5, "50 eV": 14.6, "70 eV": 15.3, "100 eV": 14.7, "200 eV": 11.4, "500 eV": 6.54, "1000 eV": 3.92}, "its_peak": {"eV": 70, "Å²": 15.3}, "BEB_rate_coefficient_for_Maxwellian_electrons_m³_per_s": {"kT = 2 eV": 2.4e-16, "kT = 3 eV": 2.4e-15, "kT = 5 eV": 1.8e-14, "kT = 10 eV": 1e-13}, "agreement": "Its first level, at 10.94 eV, is 2% above ωB97M-V's vertical ionisation energy. Its peak is 11% above that on Hartree–Fock's levels, and its rate at kT = 3 eV is 26% above theirs."}, "in_ωB97M-V": {"dipole_moment_D": 2.32, "mean_polarisability_Å³": 10.8}, "atoms_in_ωB97X-D3(BJ)_Å": "Si 0.000 0.000 0.000; Cl -0.603 -1.319 -1.418; Cl 0.266 1.850 -0.787; Cl -1.519 0.147 1.352; N 1.472 -0.528 0.628; H 2.057 0.091 1.165; H 1.620 -1.500 0.849", "run_times": ["ωB97X-D3(BJ) relaxations of a neutral species, with its vibrations, and its single points in four functionals and with spin–orbit coupling, and its ions at that structure, its Hartree–Fock orbitals and its dipole in small fields, in PySCF (7 atoms): 429 s on 4 vCPUs (AMD EPYC).", "ωB97X-D3(BJ) single points of a neutral and its cation, with the neutral's Hartree–Fock orbitals and G0W0 levels, in PySCF (7 atoms): 77 s on 4 vCPUs (AMD EPYC)."]}